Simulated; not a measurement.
{"film": "TiSi2", "face": "C49-TiSi₂(021)", "precursor": "TiCl4", "co_reactants": ["SiH2Cl2"], "about": "A calculated cycle of thermal atomic layer deposition (ALD), in growth on one face of the film itself, so it says nothing of nucleation on another material. Its values are calculated, and use a measurement only where they say so. The precursor and the process may never have been tried, and volatility wasn't calculated. * marks an adsorbed species, (g) a gas and (s) a solid. Formulas show which atoms are joined, and no multiple bonds.", "caveat": "In rev-vdW-DF2's tests of this slab with Cl, CO and an adatom, a finer k-mesh than the energies' moved an energy of adsorption by up to 0.010 eV (0.7%), a wider cell (where the site was the same) by 0.01 eV (0.8%), and more held layers by 0.04 eV (3.3%), where the percentages are of those energies' mean size. By rev-vdW-DF2's static energies this ending would take up more Si even at the film's Si-poor limit, so a lone fragment here binds to a face that would probably be partly covered. The solid TiSi2 of a cycle's reactions is the usual form, against which this one's static energy is -0.015 eV an atom in rev-vdW-DF2. The film is taken to be this form of the crystal, though it may grow in another, or be amorphous.", "series": ["Thermal ALD on C49-TiSi₂(021) with SiH2Cl2, in which the metal's precursor changes", "Thermal ALD on C49-TiSi₂(021) from TiCl4, in which the co-reactant changes", "Thermal ALD from TiCl4 and SiH2Cl2, in which the film or its face changes"], "conditions": "TiCl4 at 10 Pa for 2 s, then SiH2Cl2 at 100 Pa for 10 s, each followed by 5 s in vacuum.", "method": {"slab": "The slab was cut from the crystal at rev-vdW-DF2's lattice (a = 3.537, b = 13.585, c = 3.572 Å), and is 8.6 Å thick, with its lowest 56% of atoms held and Si outermost. In rev-vdW-DF2 it had the lowest surface energy, by only 0.1%, of 34 endings of 9 low-index faces that aren't polar, each in its smallest cell, at chemical potentials midway between those of the film's equilibria with its two neighbouring solids.", "dft": "Plane-wave PAW DFT in our DFT code. Each adsorbed fragment and each step was calculated alone on a slab about 11 to 14 Å wide. Learned potentials proposed poses and paths, and rev-vdW-DF2 gave the structures and the adsorbates' harmonic vibrations. r²SCAN+rVV10, optB88-vdW and RPBE are single points on those. optB88-vdW is close kin to rev-vdW-DF2, so their agreement shows little. RPBE has no dispersion, and can leave a molecule unbound on those structures, which acts as a false barrier to its landing, so its kinetics means little for bulky precursors.", "network": "The steps were listed by rule: the loss of each ligand, the scissions of small fragments, chosen transfers of H and of ligands, and the ways to volatile products. A step outside that list may be faster. A metal complex or silane that any of our cycles doses is taken only in the pose in which it lands, even where a step makes it on the face. Some have a form that is lower by 0.2 to about 2 eV, so such a step can be far too slow.", "rates": "Harmonic transition-state theory, on the adsorbates' own modes less a saddle's lowest, with those under 50 cm⁻¹ raised to that, and ideal gases with their full entropy. There's no tunnelling, and equivalent paths count once. Diffusion and a molecule's landing in its adsorbed state are assumed to have no barrier. An atom joins or leaves a solid, with no barrier, as a bare adatom. On a flat face a lone one usually lies well above the solid, so the last ligand may leave more easily at a real step or island. A metal atom can also do so with one of the face's O, as at a kink, and in a further run with one halogen. Either can give etching, which may or may not be real. Where DFT's layers of a compound film's own elements, or of Al or Zn, gather into islands, atoms also pass straight between those and the solids, which can speed etching as well as growth, though a step's values are a lone adatom's. Other atoms first have to leave theirs.", "simulation": "Our own mean-field rate equations, with 15 sites a nm² and nothing fitted to measurements, ran from the clean face for up to 100 cycles. Residues can go on building up for thousands, so even a growth that isn't marked as still changing may later fall, or stop. By-products never return, one with a metal, Si or B but no C or H leaves no faster than its vapour pressure in that functional allows (where it isn't also a reactant, and the calculated solids and 100 Pa of O2 can make it up; RPBE's is often many powers of ten above the others', and can give false etching), and the face keeps its structure. In a cycle, residues stay on top and block the face, and a solid that their chemical potentials favour is only noted. The precursor was also run by itself, on the steps that all its cycles on this face share, and once more with its metal's carbides, nitrides, oxides and phosphides free to grow and one atomic layer of the film within reach. Any carbon of its own can also become graphite, with no barrier, in a third such run, and in no other. In those three its own O, and its N except on a nitride, are crowded as its other fragments are. No other solid has a surface of its own, so the model can miss the growth of an oxide that ends a real window. The cycles ended sooner only where they repeated exactly, or were very slow to integrate. Any others are marked as still changing if their deposit varied by over 5% plus 0.005 atoms a nm² in the last 30, unless they swing. A swing's mean can depend on the time steps. The metal and each calculated compound of the film's two elements can grow, with no barrier to nucleation or to mixing, though a bare metal atom reaches a compound only through its pure solid, and one atomic layer of the earlier film can react in each cycle, or in the whole of a reactant's run by itself. Many windows rest on that depth. Si or B that nothing takes up stays adsorbed, so its dose limits itself by assumption. Bare foreign adatoms that are under 1e-20 a site name no solid, unless the face also holds islands of them, or bare carbon chains.", "crowding": "A fragment's binding weakens as in DFT's layers of it, or of one with the same two or more atoms other than H, and steeply beyond the densest, which a small cell can make too sharp for a large ligand. Any other, and NH3, is raised by the layer's spreading pressure times its van der Waals footprint, and if it's volatile by at most its binding. Any attraction in DFT's layers is left out, unless single atoms gather into islands. A gas with a calculated vapour pressure counts as volatile above 1e-4 Pa, a sharp switch that can itself start or stop the growth. Only this cycle's own layers lend their curves, so another cycle on this face may crowd the same fragment differently. A molecule that may lie on top of the layer takes almost no room, so one that evaporates slowly can pile up past a layer. A metal complex's saddle is raised as its reactants are, and any other by the mean of its two sides. There are no hydrogen bonds between unlike species, so NH3 and H2O are hindered too much. In 5678 of our rev-vdW-DF2 calculations of a fragment or a saddle in a layer of another, made after this rule was chosen, the mean rise was 0.52 eV, and 0.80 eV by this rule, whose mean error was 0.50 eV (77% of the rises' mean size). 40% of those layers were of O, CO, Cl or F, and 75% on pure metals. A full layer can jam, since a step's products need their whole size in it, which can give a false lack of growth. Growth can be very sensitive to those sizes: making one residue 7% smaller cut one cycle's a hundredfold, and giving fragments that differ only in H their own sizes, in place of one, moved some onsets by over 200 K, in several functionals alike. The model also assumes that H crowds only H, that bare metal atoms crowd only each other, that a co-reactant's own O, N, halogen, Si, B, Al or Zn species crowd only each other (but for O beside a halide or oxide precursor), and that all the rest crowd each other. In DFT's layers those groups do crowd each other. The assumption stands in for a real layer's defects and for reactions on top of it, so the groups' amounts can add up to more than a real face holds. One further run has a single group."}, "checks_against_measurements": ["This model missed our pass mark against published processes (70% of each outcome right, and temperatures within 50 K, better than guessing their median and 75% in order). So did an earlier version, whose cases guided its changes. It ran at its own doses, on flat faces, and is fitted to no case, but wasn't built blind to any. Growth counted, self-limited or not, at any temperature that the paper tried, unless one foreign solid stayed favoured. The figures are rev-vdW-DF2's. Its new cases are too few for a pass. Of 6 processes that grew the metal, it grew it in 3, but all of those are just old cases with one more dose. In 6 that grew an oxide or a nitride, it grew no metal, but nothing else either. For 7 precursors, its temperatures of decomposition were a mean 219 K from the published ones (42% of the absolute temperature; +162 K with its sign), or 120 K (23%; +40 K) if their carbon can become graphite, against 85 K for guessing their median. Many of the published ones are only upper bounds, and one is disputed. On the old cases, which are no test of the changes, it grew the metal in 19 of the 24 that did (RPBE in 4, and rev-vdW-DF2 in 2 if every adsorbate crowds every other), and wrongly in 3 of the 11 that didn't. It was off by 78 K (16%; +58 K) in 18 lowest reported temperatures of growth, against 47 K for guessing, and by 267 K (50%; +255 K) in 8 of decomposition, or 126 K (24%; +37 K) with graphite, against 86 K. Temperatures outside 50 to 650 °C count as those ends, and without graphite 9 of the 15 precursors didn't decompose below 650 °C. Most of the processes that grew the metal burn the ligands of Ru, Rh or Ir, and none confirms the model's growth from a chloride, or of a silicide or an aluminide.", "The model also missed our pass mark on published processes for Co, Cu, Ni, Pt, W and four nitrides, with no silicide or aluminide among them. They were listed beforehand, but the model was then changed after runs on closely related cycles, and a few weren't calculated. In rev-vdW-DF2 it grew the metal in 13 of 15 that did (7 if every adsorbate crowds every other, and 4 in RPBE), though two of those were only a Cu precursor's own decomposition. The count stayed at 13 until more of nitrogen's steps were added, which made it 14, but that came after these results had been seen, so the gain is no test. It grew the metal in just 2 of 12 more that had been set aside as poorer tests. It grew a conducting nitride in 2 of 10 that did, and only from 450 °C. Of 28 that gave an oxide, another nitride or nothing, it wrongly grew the conductor in 11 (4 with that crowding), and nothing in 14. With O₂ or O₃ as the only co-reactant, all 12 processes of Co, Cu, Ni and W really gave oxides, but it gave the metal in 7. It was off by a mean 122 K (23% of the absolute temperature; +89 K with its sign) in 11 lowest reported temperatures of growth, most of all on the nitrides, against 79 K for guessing their median. In 11 temperatures of decomposition, many only bounds and none on Cu or Ni, it was off by 264 K (51%; +264 K), or 135 K (26%; +84 K) with graphite, against 66 K. Those figures count as 650 °C the 2 that didn't grow below that, and the 7 that didn't decompose (1 with graphite).", "Against the tabulated enthalpies of 26 whole reactions of 12 precursors (halides, carbonyls and RuO₄), for each molecule of precursor, the mean absolute error was 1.57 eV (47% of the mean size) in rev-vdW-DF2, 1.59 (47%) in r²SCAN+rVV10, 1.94 (57%) in optB88-vdW and 1.76 (52%) in RPBE. Every one was too far uphill in every method, so the methods' spread doesn't show this error. VASP repeated three of them in all but RPBE, and was a further 0.05 to 0.36 eV uphill (2% to 13% of the error). In rev-vdW-DF2, 93 differences between them of over 0.3 eV (5.1 on average) were 15% off, and 95% had the right sign. So rev-vdW-DF2 missed our pass mark (0.5 eV and 15%). For 3 that burn two precursors' ligands, the mean absolute error was 5.53 eV (8.9% of the mean size) in rev-vdW-DF2, 4.46 (7.1%) in r²SCAN+rVV10, 5.67 (9.1%) in optB88-vdW and 4.88 (7.8%) in RPBE. So rev-vdW-DF2 missed our pass mark (the same).", "Against 15 barriers of small molecules on Ru, Rh, Ir and NiAl, derived from measurements (three are those of functionals that match molecular beams, one of them RPBE), the mean absolute error was 0.41 eV (46% of the mean size) in rev-vdW-DF2, 0.50 (55%) in r²SCAN+rVV10, 0.35 (39%) in optB88-vdW and 0.16 (18%) in RPBE. On average rev-vdW-DF2 put the 7 from the gas 0.56 eV (77%) too low, the 5 splittings on the surface 0.29 eV (31%) too low and the 3 recombinations 0.28 eV (22%) too high. In rev-vdW-DF2, 29 differences between them of over 0.2 eV (0.87 on average) were 58% off, and 86% had the right sign. So rev-vdW-DF2 missed our pass mark (0.2 eV and 25%, with differences under 50% off and 85% right in sign). RPBE met it. Trends between faces are barely tested. No measured case had a halogen, a precursor or a large ligand, or was on Mo or a silicide.", "Against 9 binding energies of H, O and small molecules on Ru, Rh and Ir, derived from measurements, the mean absolute error was 0.33 eV (29% of the mean size) in rev-vdW-DF2, 0.49 (43%) in r²SCAN+rVV10, 0.33 (29%) in optB88-vdW and 0.29 (25%) in RPBE. In rev-vdW-DF2, all of them were too strong. RPBE's error is mostly that of NH₃ and two alkanes, which it binds too weakly or not at all. In rev-vdW-DF2, 7 differences between them of over 0.2 eV (0.61 on average) were 25% off, and 100% had the right sign. So rev-vdW-DF2 missed our pass mark (0.2 eV and 25%, with differences under 50% off and 85% right in sign). Trends between faces are barely tested. No measured case had a halogen, a precursor or a large ligand, or was on Mo or a compound."], "this_network": {"fragments": 25, "steps": {"with a saddle": 29, "with no saddle on their lowest proposed path": 1, "with an estimated top": 2, "dropped, since a fragment of theirs falls apart by itself": 1}, "layers": 7}, "how_steps_are_given": "Each functional's list is the reaction energy and the barrier (electronic, in eV), and log10 of the rate constant per second at 200, 300 and 400 °C. All are for the bare face, and count from reactants that lie apart, so crowding changes them. A rate is the constant times each reactant's coverage, and a landing's is for one site at its dose's pressure. The bonds and the prefactor are rev-vdW-DF2's, and the prefactor goes with the electronic barrier at 300 °C. The lists of fastest steps rank only scissions, chosen transfers and desorption, and not additions or most other reverse steps, which may be faster.", "cycle": {"simulation": "rev-vdW-DF2's at 400 °C", "outcome": "no growth of TiSi2", "route": "A closed route for one unit of film, which doesn't run at any useful rate. It's pieced together from the commonest steps in any of that simulation's cycles, with a preference for taking up a co-reactant and for ordinary by-products.", "net": {"reaction": "TiCl4(g) + 4 SiH2Cl2(g) → TiSi2(s) + 2 SiCl2(g) + 8 HCl(g)", "electronic energy, and free energy at 200, 300 and 400 °C with each gas at 1 bar, in eV": {"rev-vdW-DF2": [8.68, 5.36, 4.71, 4.06], "r²SCAN+rVV10": [9.84, 6.51, 5.86, 5.22], "optB88-vdW": [9.45, 6.12, 5.48, 4.83], "RPBE": [8.63, 5.3, 4.66, 4.01]}, "agreement": "The functionals agree on the sign at 300 °C, where they differ by up to 1.20 eV, or 23% of its mean size.", "by_other_methods": {"about": "Enthalpy at 298 K, partly from measurement. The gases and the solid's free atoms are in each method, in Gaussians, with rev-vdW-DF2's vibrations. The atoms condense by their elements' measured enthalpies of sublimation (CRC Handbook, 2000), and a compound forms from its elements in rev-vdW-DF2. It has no spin–orbit coupling, whose lowering of a heavy atom would put deposition further downhill. No rate or simulation uses it. Against the tabulated enthalpies of 12 reductions of gaseous halides and oxides by H₂, the mean absolute error was 0.46 eV (20% of the mean size) in ωB97M-V, 0.55 (23%) in ωB97M(2) and 0.35 (15%) in CCSD(T). So ωB97M-V missed our pass mark (0.5 eV and 15%). On the 26 reactions by which the slabs' methods were checked, the mean absolute error was 0.72 eV (21% of the mean size) in ωB97M-V, 0.85 (25%) in ωB97M(2) and 0.32 (9.4%) in CCSD(T). On the 3 that burn ligands, the mean absolute error was 1.68 eV (2.7% of the mean size) in ωB97M-V, 1.68 (2.7%) in ωB97M(2) and 0.32 (2.1%) in CCSD(T) (on the 1 that gave a value). No scored case had Rh or Ir.", "enthalpy_at_25_°C_eV": {"CCSD(T)": 8.19, "ωB97M-V": 7.78, "ωB97M(2)": 8.23}}}, "doses": [{"dose": "TiCl4", "sum": "TiCl4(g) + 2 Si* → TiSi2(s) + 4 Cl*", "steps": [{"step": "TiCl4(g) → TiCl4*", "rev-vdW-DF2": [-0.44, 0.0, 3.8, 3.7, 3.7], "r²SCAN+rVV10": [-0.45, 0.0, 3.8, 3.7, 3.7], "optB88-vdW": [-0.56, 0.0, 3.8, 3.7, 3.7], "RPBE": [0.24, 0.24, -2.0, -1.3, -0.8]}, {"step": "TiCl4* → TiCl3* + Cl*", "rev-vdW-DF2": [-1.39, 0.0, 12.5, 12.4, 12.3], "r²SCAN+rVV10": [-1.55, 0.0, 12.9, 12.7, 12.6], "optB88-vdW": [-1.29, 0.02, 11.7, 11.8, 11.8], "RPBE": [-0.34, 0.54, 6.2, 7.2, 7.9], "bonds_at_the_saddle": "Ti–Cl 2.37 Å", "log10_prefactor": 12.4}, {"step": "TiCl3* → TiCl2* + Cl*", "rev-vdW-DF2": [-0.18, 0.45, 8.2, 9.0, 9.6], "r²SCAN+rVV10": [-0.18, 0.53, 7.3, 8.3, 9.0], "optB88-vdW": [-0.02, 0.43, 8.4, 9.2, 9.7], "RPBE": [-0.4, 0.09, 12.0, 12.2, 12.3], "bonds_at_the_saddle": "Ti–Cl 3.35 Å", "log10_prefactor": 13.0}, {"step": "TiCl2* → TiCl* + Cl*", "rev-vdW-DF2": [-0.32, 0.29, 9.6, 10.2, 10.5], "r²SCAN+rVV10": [-0.4, 0.14, 11.2, 11.5, 11.7], "optB88-vdW": [-0.3, 0.27, 9.9, 10.4, 10.7], "RPBE": [-0.35, 0.02, 12.5, 12.6, 12.6], "bonds_at_the_saddle": "Ti–Cl 3.16 Å", "log10_prefactor": 12.7}, {"step": "TiCl* → Ti* + Cl*", "rev-vdW-DF2": [0.67, 1.21, -0.9, 1.4, 2.9], "r²SCAN+rVV10": [0.66, 1.35, -2.4, 0.1, 1.9], "optB88-vdW": [0.74, 1.2, -0.8, 1.4, 3.0], "RPBE": [0.89, 1.53, -4.3, -1.5, 0.5], "bonds_at_the_saddle": "Ti–Cl 2.95 Å", "log10_prefactor": 12.0}, {"step": "Ti* → Ti(s)", "reaction_energy_eV": {"rev-vdW-DF2": 0.47, "r²SCAN+rVV10": 0.6, "optB88-vdW": 0.43, "RPBE": 0.49}}, {"step": "1/2 Ti(s) + Si* → 1/2 TiSi2(s)", "times": "2", "reaction_energy_eV": {"rev-vdW-DF2": -0.81, "r²SCAN+rVV10": -0.82, "optB88-vdW": -0.71, "RPBE": -0.78}}]}, {"dose": "SiH2Cl2", "sum": "4 SiH2Cl2(g) + 4 Cl* → 2 SiCl2(g) + 8 HCl(g) + 2 Si*", "steps": [{"step": "SiH2Cl2(g) → SiH2Cl2*", "times": "4", "rev-vdW-DF2": [-0.33, 0.0, 4.9, 4.8, 4.6], "r²SCAN+rVV10": [-0.33, 0.0, 4.9, 4.9, 4.6], "optB88-vdW": [-0.41, 0.0, 4.9, 4.9, 4.8], "RPBE": [0.16, 0.16, 0.0, 0.5, 0.9]}, {"step": "SiH2Cl2* → SiHCl2* + H*", "times": "4", "note": "Its lowest proposed path had no saddle. Any further barrier is the height of a pose on that path over the lowest one.", "rev-vdW-DF2": [-1.03, 0.04, 12.2, 12.4, 12.4], "r²SCAN+rVV10": [-1.17, 0.05, 12.1, 12.2, 12.3], "optB88-vdW": [-0.89, 0.09, 11.7, 11.9, 12.0], "RPBE": [-0.62, 0.23, 10.2, 10.6, 11.0], "log10_prefactor": 12.7}, {"step": "SiHCl2* → SiCl2* + H*", "times": "4", "rev-vdW-DF2": [-0.21, 0.46, 8.7, 9.5, 10.0], "r²SCAN+rVV10": [-0.31, 0.57, 7.6, 8.5, 9.2], "optB88-vdW": [-0.16, 0.48, 8.5, 9.3, 9.9], "RPBE": [-0.25, 0.52, 8.2, 9.0, 9.6], "bonds_at_the_saddle": "Si–H 2.22 Å", "log10_prefactor": 13.6}, {"step": "SiCl2* → SiCl* + Cl*", "times": "2", "rev-vdW-DF2": [-0.72, 0.4, 8.2, 9.0, 9.5], "r²SCAN+rVV10": [-0.73, 0.6, 6.2, 7.3, 8.0], "optB88-vdW": [-0.6, 0.45, 7.7, 8.5, 9.1], "RPBE": [-0.56, 0.66, 5.4, 6.7, 7.5], "bonds_at_the_saddle": "Si–Cl 2.38 Å", "log10_prefactor": 12.5}, {"step": "SiCl2* → SiCl2(g)", "times": "2", "rev-vdW-DF2": [2.13, 2.13, -4.8, -1.1, 1.5], "r²SCAN+rVV10": [2.53, 2.53, -9.1, -4.6, -1.5], "optB88-vdW": [2.08, 2.08, -4.3, -0.7, 1.9], "RPBE": [1.49, 1.49, 2.0, 4.5, 6.3], "log10_prefactor": 17.6}, {"step": "SiCl* → Cl* + Si*", "times": "2", "rev-vdW-DF2": [-0.18, 0.71, 5.0, 6.3, 7.2], "r²SCAN+rVV10": [-0.22, 0.82, 3.9, 5.4, 6.4], "optB88-vdW": [-0.23, 0.74, 4.7, 6.0, 7.0], "RPBE": [0.05, 0.78, 4.3, 5.7, 6.7], "bonds_at_the_saddle": "Si–Cl 2.57 Å", "log10_prefactor": 12.6}, {"step": "Cl* + H* → HCl*", "times": "8", "rev-vdW-DF2": [1.66, 1.71, -4.5, -1.3, 0.9], "r²SCAN+rVV10": [1.87, 1.92, -6.7, -3.1, -0.7], "optB88-vdW": [1.63, 1.7, -4.3, -1.2, 1.0], "RPBE": [1.31, 1.49, -2.0, 0.7, 2.6], "bonds_at_the_saddle": "Cl–H 1.43 Å", "log10_prefactor": 13.7}, {"step": "HCl* → HCl(g)", "times": "8", "rev-vdW-DF2": [0.25, 0.25, 11.9, 12.2, 12.4], "r²SCAN+rVV10": [0.24, 0.24, 11.9, 12.2, 12.4], "optB88-vdW": [0.28, 0.28, 11.5, 11.9, 12.2], "RPBE": [0.01, 0.01, 13.0, 13.1, 13.1], "log10_prefactor": 14.4}]}]}, "competing_reactions": {"fastest_steps_of_each_reactant_and_ligand": {"TiCl4*": [{"step": "TiCl4* → TiCl3* + Cl*", "values": "as above"}, {"step": "TiCl4* → TiCl4(g)", "rev-vdW-DF2": [0.44, 0.44, 11.6, 12.2, 12.6], "r²SCAN+rVV10": [0.45, 0.45, 11.5, 12.1, 12.5], "optB88-vdW": [0.56, 0.56, 10.3, 11.2, 11.7], "RPBE": [-0.24, 0.0, 13.0, 13.1, 13.1], "log10_prefactor": 16.1}, {"step": "TiCl4* + Si* → TiCl3* + SiCl*", "note": "Its top is the highest of several saddles.", "rev-vdW-DF2": [-1.22, 0.27, 8.7, 9.2, 9.5], "r²SCAN+rVV10": [-1.34, 0.34, 8.0, 8.6, 9.0], "optB88-vdW": [-1.06, 0.39, 7.4, 8.1, 8.6], "RPBE": [-0.39, 0.72, 3.8, 5.2, 6.1], "bonds_at_the_saddle": "Ti–Cl 2.74 Å, Cl–Si 2.24 Å", "log10_prefactor": 11.6}], "SiH2Cl2*": [{"step": "SiH2Cl2* → SiH2Cl2(g)", "rev-vdW-DF2": [0.33, 0.33, 12.7, 13.1, 13.1], "r²SCAN+rVV10": [0.33, 0.33, 12.7, 13.1, 13.1], "optB88-vdW": [0.41, 0.41, 11.8, 12.4, 12.7], "RPBE": [-0.16, 0.0, 13.0, 13.1, 13.1], "log10_prefactor": 15.9}, {"step": "SiH2Cl2* → SiHCl2* + H*", "values": "as above"}, {"step": "SiH2Cl2* → SiH2Cl* + Cl*", "note": "Its top is the highest of several saddles.", "rev-vdW-DF2": [-1.32, 0.3, 8.7, 9.2, 9.5], "r²SCAN+rVV10": [-1.44, 0.41, 7.5, 8.2, 8.7], "optB88-vdW": [-1.19, 0.47, 7.0, 7.8, 8.3], "RPBE": [-0.82, 0.83, 3.1, 4.6, 5.6], "bonds_at_the_saddle": "Cl–Si 2.56 Å", "log10_prefactor": 11.8}]}, "the_precursor_alone": {"about": "One dose and purge of the precursor on the clean face at 400 °C, in rev-vdW-DF2's simulation.", "gases_given_off_less_taken_up_per_nm2": {"TiCl4(g)": -2.2, "TiCl3(g)": 2.0, "SiCl2(g)": 0.03}, "left_on_each_nm2": {"Si*": 3.8, "Cl*": 2.5, "TiCl*": 0.3}, "one_of_its_routes": "TiCl4(g) → TiCl3(g) + Cl*", "steps": [{"step": "TiCl4(g) → TiCl4*", "values": "as above"}, {"step": "TiCl4* → TiCl3* + Cl*", "values": "as above"}, {"step": "TiCl3* → TiCl3(g)", "rev-vdW-DF2": [2.46, 2.46, -7.1, -2.7, 0.3], "r²SCAN+rVV10": [2.42, 2.42, -6.6, -2.3, 0.6], "optB88-vdW": [2.48, 2.48, -7.3, -2.9, 0.2], "RPBE": [0.9, 0.9, 9.5, 11.0, 12.0], "log10_prefactor": 18.9}]}, "by_thermodynamics": {"about": "Each reactant's most favourable overall reaction by itself or with the film, whatever its rate, among the calculated solids and this network's gases, by rev-vdW-DF2's free energy at 300 °C.", "TiCl4": "none", "SiH2Cl2": {"reaction": "1/2 TiSi2(s) + SiH2Cl2(g) → 2 Si(s) + 1/2 TiCl4(g) + H2(g)", "electronic energy, and free energy at 200, 300 and 400 °C with each gas at 1 bar, in eV": {"rev-vdW-DF2": [-0.24, -0.46, -0.5, -0.54], "r²SCAN+rVV10": [-0.2, -0.42, -0.46, -0.5], "optB88-vdW": [-0.43, -0.65, -0.69, -0.73], "RPBE": [-0.13, -0.35, -0.39, -0.43]}, "agreement": "The functionals agree on the sign at 300 °C, where they differ by up to 0.30 eV, or 59% of its mean size."}}, "decomposition_in_the_gas": {"method": "Single points in Gaussian bases in our DFT code, on PBE0-D3(BJ) structures, for the single steps that a search with the learned potential OrbMol-v2 found likeliest. Saddles have transition-state theory's rates, and bonds that break without one a ceiling, from rejoining at every collision. The rates are for 10 Pa of the vapour in 100 Pa of N2, and are forward ones alone, so less is lost where the products rejoin. Surfaces, chains and routes of several steps aren't counted, and can be far faster. Against 5 measured rates of silanes' and aluminium alkyls' eliminations at high pressure, the rates were off by a mean factor of 18.1 in ωB97M-V, 19.8 in PBE0-D3(BJ) and 86.0 in r²SCAN-D4. As free-energy barriers, in ωB97M-V, 8 differences between them of over 0.2 eV (0.68 on average) were 29% off, and 100% had the right sign. So ωB97M-V missed our pass mark (tenfold, with differences under 50% off and 85% right in sign). No transition metal's rate was checked, nor the slowing at low pressure. These rates aren't in the simulation.", "TiCl4": {"fastest_at_400_°C": "TiCl4 → TiCl3 + Cl", "log10 of a ceiling on the calculated channels' forward rate per second at 200, 300 and 400 °C": {"ωB97M-V": [-22.1, -15.8, -11.4], "PBE0-D3(BJ)": [-23.9, -17.2, -12.6], "r²SCAN-D4": [-27.6, -20.2, -15.1], "ωB97M(2)": [-24.8, -17.9, -13.2], "CCSD(T)": [-24.4, -17.6, -13.0]}}, "SiH2Cl2": {"fastest_at_400_°C": "SiH2Cl2 → SiHCl + HCl", "log10 of the calculated channels' forward rate per second at 200, 300 and 400 °C": {"ωB97M-V": [-18.9, -13.3, -9.4], "PBE0-D3(BJ)": [-17.4, -12.1, -8.4], "r²SCAN-D4": [-18.2, -12.7, -8.9], "ωB97M(2)": [-19.7, -14.0, -10.0], "CCSD(T)": [-19.3, -13.6, -9.7]}}}}, "simulated_growth": {"about": "Simulated every 25 °C. Growth is the metal's atoms a nm² in the last cycle, and counts from 0.15. It's unlimited, as in chemical vapour deposition, if it's over 30 or if a dose of the precursor by itself still deposits over a quarter as much after 200 to 1,900 s of it, on the shared steps, which lack any traps or routes that this cycle's add. That deposit may then still be changing, by tenfold or more. What one reactant deposits otherwise is named at about that share, and etching is a net loss of the metal. Such rates assume an endless supply of gas. Self-limited growth needn't be saturated, since the cycle may clear the residues that stop a reactant by itself. A window is where growth is self-limited, the metal's share of the deposit is within 9 at.% of the film's, the precursor doesn't go on depositing with its residues, and no foreign solid is named. One is named only if it's favoured at the end of every dose (in unlimited growth, of the precursor's), among the elements and the incomplete set of compounds, nearly all binary, that were calculated. The face also has to hold over one atom a nm² of each of its foreign elements, even if only in whole ligands, so a solid may be favoured within a window too. Of several, the one that gains most for each of its atoms is named, though another may be more stable. All four functionals put every checked deposition from a halide, a carbonyl or RuO4 too far uphill, by about half of its enthalpy's mean size, so a lack of growth, or etching, may be false even where they agree.", "doubt": "Near or below the simulated amounts of Cl* and SiCl*, DFT's layers rebuild the face or react, so their saturation is unsure, and a real face may go on reacting.", "rev-vdW-DF2": {"outcomes": {"50 to 125 °C": "no growth of TiSi2, with solid TiCl3 favoured", "150 to 400 °C": "no growth of TiSi2", "425 to 525 °C": "etching", "550 to 650 °C": "etching; a dose converts or removes nearly all of the main solid within reach, so the amounts may depend on that assumed depth"}, "°C": [100, 150, 200, 250, 300, 350, 400], "Ti in a cycle": [0, 0, 0, -0.0056, 0, 0.014, -0.045], "Si in a cycle": [0, 0, 0, -0.011, 0.0058, 0.028, -0.09], "Ti from the precursor alone": [0, 0.0095, 0, 0, -0.011, -0.022, "etches all within reach"], "still_changing_in_the_last_cycle": "250 °C", "at_400_°C_where_the_cycles_give_no_growth": {"left_on_each_nm2": {"Si*": 14, "Cl*": 3.4}, "most_limiting_step": "Cl* + H* → HCl*, in the dose and purge of SiH2Cl2. Its barrier on the bare face is 1.71 eV. Made ten times faster both ways, it raises the growth a few cycles later from -0.045 to 0.19, the most of 14 tried that pile up no residue. Over the last 20 of 200 more cycles the mean growth is 0.19 with that haste, and -0.045 without."}}, "r²SCAN+rVV10": {"outcomes": {"50 to 200 °C": "no growth of TiSi2, with solid TiCl3 favoured", "225 to 350 °C": "no growth of TiSi2", "375 to 475 °C": "etching", "500 to 650 °C": "etching; a dose converts or removes nearly all of the main solid within reach, so the amounts may depend on that assumed depth"}, "°C": [100, 150, 200, 250, 300, 350, 400], "Ti in a cycle": [0, 0, 0, 0, 0, -0.071, -0.41], "Si in a cycle": [0, 0, 0, 0, -0.0077, -0.14, -0.82], "Ti from the precursor alone": [0, 0, 0.0058, -0.04, -0.024, "etches all within reach", "etches all within reach"], "at_350_°C_where_the_cycles_give_no_growth": {"left_on_each_nm2": {"Si*": 12, "Cl*": 4.9, "SiCl*": 0.54}}}, "optB88-vdW": {"outcomes": {"50 to 200 °C": "no growth of TiSi2, with solid TiCl3 favoured", "225 to 375 °C": "no growth of TiSi2", "400 to 475 °C": "etching", "500 to 650 °C": "etching; a dose converts or removes nearly all of the main solid within reach, so the amounts may depend on that assumed depth"}, "°C": [100, 150, 200, 250, 300, 350, 400], "Ti in a cycle": [0, 0, 0, 0, 0, -0.037, -0.29], "Si in a cycle": [0, 0, -0.0097, 0, -0.0091, -0.074, -0.57], "Ti from the precursor alone": [0, 0.015, 0, 0, -0.019, "etches all within reach", "etches all within reach"], "still_changing_in_the_last_cycle": "225 °C", "at_375_°C_where_the_cycles_give_no_growth": {"left_on_each_nm2": {"Si*": 14, "Cl*": 3.0}}}, "RPBE": {"outcomes": {"50 to 650 °C": "no growth of TiSi2"}, "°C": [100, 150, 200, 250, 300, 350, 400], "Ti in a cycle": [0, 0, 0, 0, 0, 0, 0], "Si in a cycle": [0, 0, 0, 0, 0, 0, 0], "Ti from the precursor alone": [0, 0, 0, 0, 0, 0, 0], "at_400_°C_where_the_cycles_give_no_growth": {"left_on_each_nm2": {"Si*": 3.8}}}, "rev-vdW-DF2, if every adsorbate crowds every other": {"50 to 400 °C": "no growth of TiSi2", "425 to 525 °C": "etching", "550 to 650 °C": "etching; a dose converts or removes nearly all of the main solid within reach, so the amounts may depend on that assumed depth"}, "rev-vdW-DF2, if a metal atom can join or leave the film with one halogen, as at a kink": {"50 to 125 °C": "no growth of TiSi2, with solid TiCl3 favoured", "150 to 400 °C": "no growth of TiSi2", "425 to 525 °C": "etching", "550 to 650 °C": "etching; a dose converts or removes nearly all of the main solid within reach, so the amounts may depend on that assumed depth"}}, "one_simulated_cycle": {"about": "Cycle 5 of rev-vdW-DF2's simulation at 400 °C, on each nm². Only the largest amounts are given.", "doses": [{"dose": "TiCl4", "gases_given_off_less_taken_up": {"SiCl2(g)": 4.3, "TiCl4(g)": -2.6, "TiCl3(g)": 0.62}, "left_after_its_purge": {"Si*": 5.9, "Cl*": 3.6}, "change_in_solids": {"TiSi2(s)": 2.0, "TiSi(s)": 0.025}}, {"dose": "SiH2Cl2", "gases_given_off_less_taken_up": {"SiH2Cl2(g)": -90, "H2(g)": 90, "SiCl2(g)": 86, "TiCl4(g)": 2.1, "HCl(g)": 0.27, "TiCl3(g)": 0.0062}, "left_after_its_purge": {"Si*": 14, "Cl*": 3.4}, "change_in_solids": {"TiSi2(s)": -2.0, "TiSi(s)": -0.025}}]}, "simulated_window_up_to_400_°C": {"rev-vdW-DF2": "none", "r²SCAN+rVV10": "none", "optB88-vdW": "none", "RPBE": "none", "agreement": "No functional has one.", "rev-vdW-DF2, if every adsorbate crowds every other": "none", "rev-vdW-DF2, if a metal atom can join or leave the film with one halogen, as at a kink": "none"}}